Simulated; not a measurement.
{"formula": "Y2AuTe", "space_group": "Cmcm", "property": "Bader charges", "method": {"name": "r²SCAN+rVV10, with Bader's analysis of the density", "program": "our DFT code", "known_error": "In our tests on over 100 crystals, our DFT code's and VASP's mean charges of an element differed by 0.01 e in the median, and by about 0.3 e at most, in perchlorates, where our DFT code's match a calculation with all the electrons."}, "notes": ["A Bader charge is not an oxidation state: in a salt it's usually smaller, and in an alloy it also counts how the atoms share the space.", "Our own script averages the atoms' charges, and gives any maximum of the density on a bond between two like atoms of a non-metal or metalloid to those atoms.", "Electrons between the atoms, as in an electride, count as an atom's unless the density has a maximum there.", "The values leave out spin–orbit coupling."], "structure": {"cell": {"a": 4.046, "b": 23.439, "c": 4.452}, "sites": [["Y", "4c", 0, 0.0598, 0.25], ["Y", "4c", 0, 0.3324, 0.25], ["Au", "4c", 0, 0.457, 0.25], ["Te", "4c", 0, 0.1944, 0.25]], "relaxed_in": "r²SCAN+rVV10", "starting_structure": "a calculated one from the Alexandria database"}, "values": {"mean_charges_e": {"Y": 1.72, "Au": -1.95, "Te": -1.48}, "mean_basin_volumes_Å3": {"Y": 16.6, "Au": 33.4, "Te": 39.0}}, "ground_state": {"method": "r²SCAN+rVV10", "program": "our DFT code", "energy_above_hull_meV_per_atom": 25, "magnetic_order": "none"}, "run_times": {"this_property": ["Our DFT code, r²SCAN+rVV10 single point with Bader charges (8 atoms, 480 k-points): 15 s on 16 vCPUs (AMD EPYC)."]}}